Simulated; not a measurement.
{"formula": "BaZnAl", "space_group": "P-6m2", "property": "Bader charges", "method": {"name": "r²SCAN, with Bader's analysis of the density", "program": "our DFT code", "known_error": "In our tests on over 100 crystals, our DFT code's and VASP's mean charges of an element differed by 0.01 e in the median, and by about 0.3 e at most, in perchlorates, where our DFT code's match a calculation with all the electrons."}, "notes": ["A Bader charge is not an oxidation state: in a salt it's usually smaller, and in an alloy it also counts how the atoms share the space.", "Our own script averages the atoms' charges, and gives any maximum of the density on a bond between two like atoms of a non-metal or metalloid to those atoms.", "Electrons between the atoms, as in an electride, count as an atom's unless the density has a maximum there."], "caution": "The crystal's structure or ground state is in some doubt; see the notes after the results.", "structure": {"cell": {"a": 4.452, "c": 5.237}, "sites": [["Ba", "1a", 0, 0, 0], ["Zn", "1d", "1/3", "2/3", 0.5], ["Al", "1f", "2/3", "1/3", 0.5]], "relaxed_in": "r²SCAN", "starting_structure": "a calculated one from the Alexandria database"}, "values": {"mean_charges_e": {"Ba": 1.19, "Zn": -1.19, "Al": -0.01}, "mean_basin_volumes_Å3": {"Ba": 31.2, "Zn": 31.8, "Al": 26.9}}, "ground_state": {"method": "r²SCAN", "program": "our DFT code", "energy_above_hull_meV_per_atom": 74, "magnetic_order": "ferromagnetic", "kind_of_order_is_decided_in_this_method": false}, "notes_on_the_results": {"notes": ["The remaining notes are on the crystal's structure and ground state.", "Another structure of this formula, one from Alexandria in space group Cmcm, lies 44 meV per atom below the crystal.", "The magnetic order is undecided, since no order with opposed spins was tried. DFT often gives a metal weak moments that the real one lacks, so this one's may not be real."]}, "run_times": {"this_property": ["Our DFT code, r²SCAN single point with Bader charges (3 atoms, 2,925 k-points, spin-polarised): 2.0 min on 4 vCPUs (Intel Xeon)."]}}